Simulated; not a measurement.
{"series": "CH3CH(CH3)NC(CH2)NCH(CH3)CH3*, on the clean faces of conductors", "what_changes": "the face", "about": "These values are gathered from the members' own records, and the series may have further members that aren't given here. A pair of members is compared in the methods that have both. The methods disagree on it if two put it in opposite orders, each by more than any stated margin, and it's otherwise too close to tell if one is within that margin. Signs are counted likewise. A percentage is null where the mean size is within the margin. Agreement between methods doesn't show that they're right.", "quantities": [{"quantity": "the energy of 8 CH4(g) + 2 NH3(g) → CH3CH(CH3)NC(CH2)NCH(CH3)CH3* + 11 H2(g), in eV", "methods_and_checks": ["Plane-wave PAW DFT. rev-vdW-DF2 made the structures and vibrations, from starts that learned potentials proposed, and r²SCAN+rVV10, optB88-vdW and RPBE are single points on those structures. optB88-vdW is close kin to rev-vdW-DF2, so their agreement shows little, and RPBE has no dispersion, so it binds large fragments too weakly. A star marks what is adsorbed. Each fragment is alone in its cell on a clean face, where a film that grows is crowded and rough. Energies are electronic, with no zero-point energy unless they say so. Against 9 binding energies of H, O and small molecules on Ru, Rh and Ir, derived from measurements, the mean absolute error was 0.33 eV (29% of the mean size) in rev-vdW-DF2, 0.49 (43%) in r²SCAN+rVV10, 0.33 (29%) in optB88-vdW and 0.29 (25%) in RPBE. In rev-vdW-DF2, all of them were too strong. RPBE's error is mostly that of NH₃ and two alkanes, which it binds too weakly or not at all. In rev-vdW-DF2, 7 differences between them of over 0.2 eV (0.61 on average) were 25% off, and 100% had the right sign. So rev-vdW-DF2 missed our pass mark (0.2 eV and 25%, with differences under 50% off and 85% right in sign). Trends between faces are barely tested. No measured case had a halogen, a precursor or a large ligand, or was on Mo or a compound."], "members": [{"member": "CoSi₂(110)", "rev-vdW-DF2": 5.71, "r²SCAN+rVV10": 6.37, "optB88-vdW": 5.59, "RPBE": 9.5}, {"member": "CoSi₂(111)", "rev-vdW-DF2": 5.79, "r²SCAN+rVV10": 6.49, "optB88-vdW": 5.61, "RPBE": 9.33}, {"member": "NiSi(111)", "rev-vdW-DF2": 5.33, "r²SCAN+rVV10": 6.02, "optB88-vdW": 5.18, "RPBE": 8.8}, {"member": "NiSi₂(111)", "rev-vdW-DF2": 5.71, "r²SCAN+rVV10": 6.36, "optB88-vdW": 5.53, "RPBE": 9.05}, {"member": "η₂-CuAl(001)", "rev-vdW-DF2": 5.08, "r²SCAN+rVV10": 5.89, "optB88-vdW": 4.8, "RPBE": 8.4}], "agreement": {"margin": 0.05, "all methods but RPBE": {"on_each_member's_sign": {"agree": 5, "disagree": 0}, "on_each_pair's_order": {"agree": 8, "disagree": 0, "too_close_to_tell": 2}}, "all methods": {"on_each_member's_sign": {"agree": 5, "disagree": 0}, "on_each_pair's_order": {"agree": 8, "disagree": 1, "too_close_to_tell": 1}}, "r²SCAN+rVV10 against rev-vdW-DF2": {"on_each_member's_sign": {"agree": 5, "disagree": 0}, "on_each_pair's_order": {"agree": 9, "disagree": 0, "too_close_to_tell": 1}, "mean_difference": 0.702, "mean_absolute_difference_as_percent_of_the_mean_size": 12.7, "mean_absolute_difference_in_changes_between_members_as_percent_of_their_mean_size": 20.0}, "optB88-vdW against rev-vdW-DF2": {"on_each_member's_sign": {"agree": 5, "disagree": 0}, "on_each_pair's_order": {"agree": 8, "disagree": 0, "too_close_to_tell": 2}, "mean_difference": -0.182, "mean_absolute_difference_as_percent_of_the_mean_size": 3.3, "mean_absolute_difference_in_changes_between_members_as_percent_of_their_mean_size": 19.4}, "RPBE against rev-vdW-DF2": {"on_each_member's_sign": {"agree": 5, "disagree": 0}, "on_each_pair's_order": {"agree": 8, "disagree": 1, "too_close_to_tell": 1}, "mean_difference": 3.49, "mean_absolute_difference_as_percent_of_the_mean_size": 63.2, "mean_absolute_difference_in_changes_between_members_as_percent_of_their_mean_size": 63.3}}}]}